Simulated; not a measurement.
{"formula": "Pt3Sn", "space_group": "Pm-3m", "property": "surface energy and work function", "of": {"face": "(1 0 0)", "terminations": ["PtSn, with 2 Pt at 2.01 Å beneath it as cut", "2 Pt, with PtSn at 2.01 Å beneath it as cut"]}, "method": {"name": "r²SCAN on a slab", "program": "dft", "known_error": "In our r²SCAN tests, work functions were 0.2 eV too low on average and up to 0.7 (37 faces of 16 crystals), and five elements' mean surface energies within 21% of measurement; compounds' are untested."}, "notes": ["The surface stress is rough: in our test on one face of a metal, it went from 0.8 to 1.9 N/m with the mesh and the thickness.", "The cut breaks 24.7 Pt–Pt (2.85 Å) and 24.7 Pt–Sn (2.85 Å) bonds per nm², for the two new faces together.", "The slab's two sides differ, so its energy and stress are their means, and any pair of numbers is in the order of the terminations.", "The slab is bare and stoichiometric. A learned potential (PET-OMat) chose its cut and starting positions, from which r²SCAN relaxed it, with its middle held. A reconstruction may have been missed, and no other thickness was tried.", "The values leave out spin–orbit coupling."], "values": {"mean_surface_energy_J_per_m2": 1.81, "work_function_eV": [4.65, 5.48], "mean_tensile_surface_stress_averaged_over_directions_N_per_m": 2.6, "outer_atoms_move_out_from_slab_middle_A": [{"Pt": -0.11, "Sn": 0.15}, {"Pt": -0.13}]}, "structure": {"cell": {"a": 4.025}, "sites": [["Pt", "3c", 0, 0.5, 0.5], ["Sn", "1a", 0, 0, 0]], "relaxed_in": "r²SCAN", "starting_structure": "a measured one from the Crystallography Open Database", "slab": {"atoms": 16, "thickness_A": 16.1, "surface_cell": {"a": 4.03, "b": 4.03, "gamma": 90.0}}}, "ground_state": {"method": "r²SCAN", "program": "dft", "energy_above_hull_meV_per_atom": 0, "magnetic_order": "none"}, "notes_on_the_results": {"notes": ["Another cut of this face gives 1.7 J/m².", "The remaining notes are on the crystal's structure and ground state.", "Spin–orbit coupling takes the ground state's density of states at the Fermi level from 0.30 to 0.37 per eV per atom."]}, "run_times": {"this_property": ["The learned potential PET-OMat, first guess at the structure, which DFT may not use (4 atoms): 11 s on 4 vCPUs (Intel Xeon).", "The learned potential PET-OMat, screening and relaxations of candidate slabs, 3 runs (at most 112 atoms): from 35 s (1 face) to 78 s (8 faces) on 16 vCPUs (AMD EPYC), summing to 2.5 min.", "r²SCAN relaxation in a fixed cell, 6 runs (cell with vacuum): from 45 s (28 atoms, 49 k-points, 4 steps) to 6.7 min (40 atoms, 35 k-points, 4 steps) on 16 vCPUs, summing to 18 min.", "r²SCAN single point, 5 runs (cell with vacuum): from 18 s (28 atoms, 100 k-points) to 84 s (40 atoms, 70 k-points) on 16 vCPUs (AMD EPYC), summing to 4.9 min.", "r²SCAN single point, 6 runs: from 33 s (4 atoms, 3,332 k-points) to 2.8 min (8 atoms, 1,610 k-points) on 4 vCPUs (Intel Xeon), summing to 8.6 min.", "Together these used 7.4 vCPU-hours.", "These runs were for 6 cuts of its faces together."]}}